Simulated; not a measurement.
{"formula": "C8H16N4S2", "space_group": "C2/c", "property": "effective masses", "method": {"name": "r²SCAN+rVV10 without spin–orbit coupling or phonons, as the bare bands' conductivity masses, averaged over each edge's carriers at 300 K", "program": "The DFT code and BoltzTraP2 26.3.1"}, "notes": ["A carrier's mass is the harmonic mean over directions.", "The distance to the next band is the least at one k-point, among the states within 0.1 eV of the edge.", "Coordinates of k are in the reciprocal axes of the conventional cell."], "caution": "The crystal's structure or ground state is in some doubt; see the notes after the results.", "values": {"electron_mass_mₑ": 9.3, "electron_masses_by_direction_mₑ": {"at 3° from c": 4.9, "along b": 14, "at 3° from the normal to the bc plane": 23}, "electron_density_of_states_mass_mₑ": 9.6, "effective_density_of_conduction_states_at_300_K_per_cm3": 7.4e+20, "conduction_bottom_at": "near k = (1, 0.21, 0)", "distance_to_the_next_conduction_band_eV": 0.0, "hole_mass_mₑ": 4.0, "hole_masses_by_direction_mₑ": {"along [10−1]": 1.5, "along b": 24, "at 17° from [101]": 42}, "hole_density_of_states_mass_mₑ": 9.2, "effective_density_of_valence_states_at_300_K_per_cm3": 7e+20, "valence_top_at": "near k = (0.63, 0, −0.39)", "distance_to_the_next_valence_band_eV": 0.0}, "structure": {"cell": {"a": 15.602, "b": 5.985, "c": 11.95, "beta": 103.72}, "sites": [["C", "8f", 0.023, 0.1346, 0.3748], ["C", "8f", 0.0384, 0.2021, 0.7192], ["C", "8f", 0.0903, 0.1551, 0.2987], ["C", "8f", 0.2144, 0.2529, 0.0343], ["H", "8f", 0.0059, 0.2974, 0.4045], ["H", "8f", 0.0216, 0.2987, 0.6393], ["H", "8f", 0.0494, 0.0311, 0.4503], ["H", "8f", 0.0984, 0.2741, 0.7738], ["H", "8f", 0.0992, 0.3284, 0.2751], ["H", "8f", 0.155, 0.0902, 0.3428], ["H", "8f", 0.1493, 0.0468, 0.125], ["H", "8f", 0.2373, 0.0711, 0.5689], ["N", "8f", 0.0587, 0.0285, 0.191], ["N", "8f", 0.2013, 0.0635, 0.0833], ["S", "8f", 0.1583, 0.4878, 0.0437]], "relaxed_in": "r²SCAN+rVV10", "starting_structure": "a measured one from the Crystallography Open Database"}, "ground_state": {"method": "r²SCAN+rVV10", "program": "dft", "energy_above_hull_meV_per_atom": 175, "magnetic_order": "none"}, "notes_on_the_results": {"notes": ["The remaining notes are on the crystal's structure and ground state.", "Its volume ends 8% smaller than in the measured structure from which it began. The calculation leaves out thermal and zero-point expansion.", "In our tests on crystals of molecules, so narrow a gap in r²SCAN+rVV10 was typically 25 to 40% narrower than HSE06's, which may itself be too narrow."], "on_the_method": {"known_error": "We have no test on crystals of molecules or on bands as narrow as its electrons' and holes', whose masses depend strongly on the functional, and whose real carriers often hop as small polarons."}}, "run_times": {"this_property": ["r²SCAN+rVV10 single point with band energies, 7 runs (60 atoms, 24 k-points): from 8 s (bands at 2 k-points) to 49 s (bands at 320 k-points) on 16 vCPUs (AMD EPYC), summing to 3.5 min.", "BoltzTraP2, band interpolation and Boltzmann transport (60 atoms, 6 bands, 748 irreducible k-points): 18 s on 4 vCPUs (AMD EPYC).", "Together these used 57 vCPU-minutes."]}}